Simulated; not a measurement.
{"formula": "Sr2Ru12P7", "space_group": "P-6", "property": "plasma frequency and Fermi velocity", "method": {"name": "r²SCAN", "program": "The DFT code and BoltzTraP2 26.3.1", "known_error": "In our tests on 28 metals, its plasma frequencies missed the measured ones by 13% in the median and were mostly too high, most of all in the magnets Fe and FeSn, at 1.7 and 2.6 times the measured."}, "notes": ["BoltzTraP2 interpolated the bands from 578 irreducible k-points. The sums over the Fermi surface are at 300 K, without spin–orbit coupling. The plasma frequency is Drude's, unscreened. All electrons are taken to have one mean free path λ, which isn't calculated. Correlations that make electrons heavier are left out."], "structure": {"cell": {"a": 9.452, "c": 3.957}, "sites": [["Sr", "1a", 0, 0, 0], ["Sr", "1d", "1/3", "2/3", 0.5], ["Ru", "3j", 0.0864, 0.3948, 0], ["Ru", "3j", 0.399, 0.2245, 0], ["Ru", "3k", 0.0576, 0.7699, 0.5], ["Ru", "3k", 0.5484, 0.1299, 0.5], ["P", "1e", "2/3", "1/3", 0], ["P", "3j", 0.086, 0.6449, 0], ["P", "3k", 0.2739, 0.0477, 0.5]], "relaxed_in": "r²SCAN", "starting_structure": "a calculated one from the Alexandria database"}, "values": {"plasma_frequency_eV": 1.65, "rms_fermi_velocity_1e5_m_per_s": 1.87, "resistivity_times_mean_free_path_1e-16_ohm_m2": 37.5, "lowest_plasma_frequency_eV": 1.01, "highest_plasma_frequency_eV": 2.47, "resistivity_times_mean_free_path_along_best_axis_1e-16_ohm_m2": 17.3, "resistivity_times_mean_free_path_along_worst_axis_1e-16_ohm_m2": 89.4}, "ground_state": {"method": "r²SCAN", "program": "dft", "energy_above_hull_meV_per_atom": 40, "magnetic_order": "none"}, "notes_on_the_results": {"notes": ["The plasma frequency is 1.01 eV in the ab plane and 2.47 along c, with a root mean square of 1.65. On their own k-mesh, these sums have 0.43 states per eV and atom at the Fermi level.", "The resistivity times λ is 89.4 × 10⁻¹⁶ Ω m² in the ab plane and 17.3 along c, with a harmonic mean of 37.5."]}, "run_times": {"this_property": ["r²SCAN single point with band energies, 7 runs (21 atoms, 250 k-points): from 15 s (bands at 35 k-points) to 3.1 min (bands at 578 k-points) on 16 vCPUs, summing to 9.1 min.", "BoltzTraP2, band interpolation and Boltzmann transport, 4 runs (21 atoms, 10 bands): from 5 s (35 irreducible k-points) to 8 s (578 irreducible k-points) on 4 vCPUs (AMD EPYC), summing to 24 s.", "Together these used 2.5 vCPU-hours."]}}